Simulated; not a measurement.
{"formula": "Ba2EuSbO6", "space_group": "Fm-3m", "property": "the electronic and static permittivities, Born charges and optical vibrations at Γ", "method": {"name": "the dielectric response, starting from the crystal as relaxed in r²SCAN+D3", "program": "our DFT code", "run_in": "r²SCAN+D3, with HSE06's ε∞", "as_run": ["Our DFT code calculated the vibrations at Γ and the Born charges in r²SCAN+D3, from the forces and the Berry phases with atoms moved, for the relaxed crystal, in its magnetic order and averaged over that order's domains. Perturbation theory here doesn't take that functional with spin, so the electronic permittivity is HSE06's, on the same structure. In our tests HSE06's electronic permittivity was 5% below the measured one in MnO, but about two fifths above it in EuS."], "by_quantity": ["birefringence: HSE06, on the structure from r²SCAN+D3, of the electrons alone, at long wavelengths; in size", "electronic permittivity: HSE06, on the structure from r²SCAN+D3", "refractive index: HSE06, on the structure from r²SCAN+D3, of the electrons alone, at long wavelengths"], "in_general": "Perturbation theory gives the electronic permittivity and, except in most magnets, the Born charges. Where it can't take the ground state's functional, another stands in. Harmonic vibrations give the ions' part. Against measurements, r²SCAN's electronic permittivity was typically 5% off (HSE06's 2%), at worst 31% high or 66% low, and the top frequency 3%. Across 120 crystals, r²SCAN's static permittivity was typically 4% off below 20, and 21% above. Our DFT code gives the electrons' response and force constants. A repeat uses VASP. Our own scripts take slopes where runs give only forces or Berry phases, impose symmetry and sum rules, find the modes, and apply Gonze and Lee's formulas."}, "caution": "Some of these results are doubtful; see the notes after them.", "values": {"electronic_permittivity": "3.88 (in HSE06, on the structure from r²SCAN+D3)", "static_permittivity": null, "refractive_index": "1.971 (in HSE06, on the structure from r²SCAN+D3)", "birefringence": "0 (in HSE06, on the structure from r²SCAN+D3)", "lowest_optical_vibration_at_Γ_in_cm⁻¹": "-73 (in r²SCAN+D3)", "highest_vibration_at_Γ_without_the_longitudinal_shift_in_cm⁻¹": "758 (in r²SCAN+D3)", "highest_vibration_at_Γ_with_the_longitudinal_shift_in_cm⁻¹": 758}, "structure": {"cell": {"a": 8.489}, "sites": [["Ba", "8c", 0.25, 0.25, 0.25], ["Eu", "4a", 0, 0, 0], ["Sb", "4b", 0.5, 0.5, 0.5], ["O", "24e", 0.2661, 0, 0]], "relaxed_in": "r²SCAN+D3", "starting_structure": "a measured one from the Crystallography Open Database"}, "notes_on_the_results": {"notes": ["Our DFT code calculated the vibrations at Γ and the Born charges in r²SCAN+D3, from the forces and the Berry phases with atoms moved, for the relaxed crystal, in its magnetic order and averaged over that order's domains. Perturbation theory here doesn't take that functional with spin, so the electronic permittivity is HSE06's, on the same structure. In our tests HSE06's electronic permittivity was 5% below the measured one in MnO, but about two fifths above it in EuS.", "Electronic permittivity ε∞, with the ions held: 3.88. Well below the gap and above the vibrations, the mean gives a refractive index of 1.971.", "Born charges in e, as means over directions: Ba +2.73, Eu +4.19, Sb +5.22, O −2.48 (principal values −3.51, −1.96 and −1.96).", "The static permittivity is too unsure to count as a result. A vibration at Γ is imaginary, at 73i cm⁻¹, so in r²SCAN+D3 the crystal would distort, unless zero-point motion or heat holds it. The ions' response holds only at a minimum. Moving the atoms along the vibration at 73i cm⁻¹ would lower the space group to I4/m, R-3 or C2/m, or further, depending on how its components are combined. As calculated, the static permittivity would be 24.4.", "Optical vibrations at Γ, without the longitudinal shift, in cm⁻¹: 73i (×3), 96 (×3), 100* (×3), 189* (×3), 222 (×3), 317* (×3), 363 (×3), 527 (×2), 618* (×3), 758. Those marked * are infrared-active. The lowest one's kinetic energy is 100% O, and the highest one's 100% O. With the field that a long polar wave brings, the polar vibrations reach 726 cm⁻¹ at most, so the highest frequency is still the 758 of one that isn't polar.", "For comparison, the crystal was relaxed again and calculated wholly in PBEsol, with a U of 8.8 eV on Eu, without dispersion forces. Its volume there is 0.1% smaller. That gives a mean electronic permittivity of 4.42 and no firm static one, with the lowest vibration at 98i cm⁻¹."], "on_the_method": {"caveats": ["The static permittivity is too unsure to count as a result. A vibration at Γ is imaginary, at 73i cm⁻¹, so in r²SCAN+D3 the crystal would distort, unless zero-point motion or heat holds it."]}}, "run_times": {"this_calculation": ["Our DFT code, r²SCAN+D3 finite-difference Γ-point phonons with their ground state (10 atoms, 7×7×7 k-mesh, spin-polarised): 5.1 min on 16 vCPUs (Intel Xeon).", "Our DFT code, r²SCAN+D3 single point with Berry-phase polarisation (10 atoms, 7×7×7 k-mesh, spin-polarised): 38 s on 4 vCPUs (AMD EPYC).", "Our DFT code, r²SCAN+D3 single point with Berry-phase polarisation, 8 runs (10 atoms, 7×7×7 k-mesh, spin-polarised): 50 s to 2.2 min each on 16 vCPUs (AMD EPYC), summing to 10 min.", "Our DFT code, r²SCAN+D3 single point with Berry-phase polarisation, with its SCF unconverged (10 atoms, 7×7×7 k-mesh, spin-polarised): 75 s on 16 vCPUs (AMD EPYC).", "Our DFT code, HSE06 single point (10 atoms, 4×4×4 k-mesh, spin-polarised): 21 s on 16 vCPUs (AMD EPYC).", "Our DFT code, HSE06 DFPT permittivity and Born charges with their ground state (10 atoms, 4×4×4 k-mesh, spin-polarised): 3.1 min on 32 vCPUs (Intel Xeon).", "Our DFT code, PBEsol+U single point, 4 runs (10 atoms, spin-polarised): from 4 s (50 k-points, light settings) to 6 s (4×4×4 k-mesh) on 4 vCPUs (AMD EPYC), summing to 21 s.", "Our DFT code, PBEsol+U search for the lowest filling of the orbitals, 2 runs (10 atoms, 16 k-points, spin-polarised, light settings): 3 to 11 s each on 4 vCPUs (AMD EPYC).", "Our DFT code, PBEsol+U relaxation (10 atoms, 4×4×4 k-mesh, spin-polarised, 6 steps): 10 s on 4 vCPUs (AMD EPYC).", "Our DFT code, PBEsol+U relaxation (10 atoms, 7×7×7 k-mesh, spin-polarised, 2 steps): 10 s on 16 vCPUs (AMD EPYC).", "Our DFT code, PBEsol+U single point with band energies, 2 runs (10 atoms, 7×7×7 k-mesh, spin-polarised): 13 s (bands at 20 k-points) and 20 s (bands at 61 k-points) on 4 vCPUs (AMD EPYC).", "Our DFT code, PBEsol+U DFPT Γ-point phonons, permittivity and Born charges with their ground state (10 atoms, 4×4×4 k-mesh, 4×4×4 k-mesh for the field's response in a reduced basis, spin-polarised): 59 s on 16 vCPUs (AMD EPYC).", "Together these used 6.7 vCPU-hours."]}}